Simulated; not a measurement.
{"material": "amorphous Si₈₁Y₁₄Al₅ oxynitride with 19% N", "nominal_atomic_percent": {"Al": 1.82, "N": 12.07, "O": 51.43, "Si": 29.57, "Y": 5.11}, "how_its_cells_were_made": "The learned potential PET-MAD-S 1.6 cooled 6 melts of about 100 atoms (starting temperature 4100 to 4300 K) at 89 to 94 K/ps, with its pressure corrected to DFT's, to 45% of their starting temperature, and then to 300 K in a few ps. VASP, in r²SCAN+rVV10 without spin, then relaxed each glass's atoms and volume at 0 K. Springs kept the hot anions from pairing. So fast a quench leaves more disorder than a real glass has, and the composition may really crystallise or unmix.", "cell": "Number 1 of 6. One cell's values scatter about the glass's.", "atoms_in_the_cell": {"Al": 2, "N": 13, "O": 53, "Si": 31, "Y": 5}, "structure": {"method": "A learned potential's quench, last relaxed in r²SCAN+rVV10 by our DFT code.", "cubic_cell_side_angstrom": 11.046, "positions_angstrom": {"Al": [[2.88, 2.17, 2.06], [7.76, 0.88, 6.57]], "N": [[8.87, 8.72, 6.82], [3.03, 3.58, 3.5], [3.4, 10.16, 0.89], [4.64, 6.43, 8.77], [1.65, 6.08, 4.43], [3.01, 8.08, 2.83], [9.09, 2.01, 3.21], [4.5, 5.71, 2.07], [3.09, 2.66, 6.33], [0.85, 4.08, 5.62], [4.67, 1.29, 4.63], [2.12, 5.68, 1.34], [4.38, 3.4, 8.79]], "O": [[4.94, 10.13, 3.16], [2.75, 1.22, 8.78], [3.68, 7.56, 0.25], [2.94, 8.12, 7.68], [9.13, 6.49, 8.36], [4.15, 9.85, 6.0], [1.24, 1.58, 4.76], [11.0, 6.88, 0.15], [0.45, 4.39, 10.46], [5.96, 7.88, 1.93], [6.26, 4.58, 10.13], [3.3, 3.31, 0.83], [6.66, 6.05, 3.71], [9.01, 4.74, 3.09], [2.03, 6.29, 9.62], [7.16, 2.47, 6.63], [2.41, 10.55, 3.51], [9.83, 2.34, 9.72], [1.95, 9.07, 9.94], [8.54, 10.22, 3.63], [4.85, 0.98, 7.39], [8.84, 7.08, 4.4], [11.0, 6.71, 6.52], [7.29, 2.85, 0.96], [6.76, 1.04, 2.76], [7.93, 4.7, 5.46], [5.36, 3.87, 5.24], [4.5, 9.23, 9.62], [1.4, 1.37, 2.11], [9.97, 3.14, 1.15], [1.86, 10.47, 7.03], [8.81, 4.65, 10.6], [0.35, 8.19, 3.15], [6.48, 7.67, 10.43], [2.39, 5.69, 7.13], [10.81, 10.96, 3.55], [8.68, 0.51, 0.99], [6.33, 10.17, 0.42], [10.63, 9.7, 11.02], [8.3, 8.35, 1.11], [4.41, 1.33, 1.93], [6.36, 4.85, 7.5], [0.34, 10.92, 9.04], [1.94, 8.51, 5.3], [7.88, 11.03, 8.1], [10.95, 8.33, 8.57], [8.53, 9.14, 9.55], [9.23, 0.74, 5.66], [0.4, 3.83, 3.01], [0.69, 1.81, 7.32], [6.57, 10.79, 5.78], [6.41, 8.63, 7.98], [7.14, 5.55, 1.24]], "Si": [[1.47, 4.43, 4.03], [3.44, 9.71, 2.55], [9.36, 0.53, 4.1], [6.71, 3.94, 6.22], [5.27, 0.68, 3.16], [6.77, 8.65, 0.71], [0.41, 9.36, 9.68], [3.3, 6.9, 1.66], [3.81, 2.21, 7.86], [1.15, 5.73, 6.08], [4.09, 2.92, 4.94], [5.0, 0.19, 5.97], [1.13, 5.82, 10.91], [1.23, 0.59, 3.51], [6.07, 6.27, 2.24], [8.0, 1.63, 1.89], [8.2, 5.64, 4.18], [1.42, 0.58, 8.06], [3.31, 9.01, 10.74], [7.92, 9.34, 8.08], [10.11, 3.58, 10.65], [1.66, 7.72, 3.9], [5.48, 7.92, 9.13], [1.4, 2.55, 6.07], [9.95, 7.54, 7.48], [9.91, 3.44, 2.73], [3.32, 4.55, 1.84], [5.34, 4.74, 8.78], [2.73, 9.21, 6.51], [7.33, 4.32, 0.21], [2.97, 6.61, 8.33]], "Y": [[7.67, 8.75, 4.97], [4.83, 0.44, 10.88], [9.02, 7.04, 10.38], [9.26, 0.28, 10.0], [10.01, 9.3, 2.06]]}}, "density": {"method": "The volume that VASP's r²SCAN+rVV10 gave after the learned potential's quench.", "known_error": "It was 4% from the measured density (root mean square) in 45 oxide glasses and dense films.", "g_per_cm3": 2.96}, "thermal_conductivity": {"method": "Calculated by the harmonic theory of Allen and Feldman, in r²SCAN+rVV10 without spin, by our plane-wave PAW DFT code. That relaxed the cell's atoms again at its volume, to 0.003 eV/Å, and found its force constants by perturbation theory, at 500 eV and Γ. They were interpolated to 4×4×4 wavevectors, with the long-ranged forces of the Born charges. A mode's diffusivity sums its couplings to the others by the heat flux, and we gave that sum's delta function a Gaussian's standard deviation of 1.5 meV, which is four spacings of the lower half of the modes. The modes have Bose–Einstein statistics, and the structure is frozen at every temperature. Anharmonicity, the long free paths of sound waves, any electrons' heat and a film's interfaces are left out.", "known_error": "It usually reads low, and it failed its check on films. For about 55 bulk oxide glasses at room temperature, it gave a median 0.8 of the measured value, and 0.65 to 1.1 for eight in ten. About a quarter of those were measured as diffusivities, which we multiplied by our own heat capacities. For 19 oxide and nitride films the median was 0.8 too, but that range was 0.5 to 1.6, and it predicted the changes between one laboratory's films no better than assuming none. In–Zn and In–Ga–Zn oxides read 0.45 to 0.75, and no oxide of Hf or Zr could be checked. Other temperatures are nearly unchecked, and the cold values can be much lower still, as Si₃N₄'s was at 100 K.", "at_300_k_w_per_m_k": 0.92, "along_x_y_and_z_at_300_k_w_per_m_k": [0.918, 0.995, 0.847], "by_temperature_w_per_m_k": {"100 K": 0.424, "150 K": 0.612, "200 K": 0.746, "250 K": 0.845, "300 K": 0.92, "400 K": 1.02, "500 K": 1.09, "600 K": 1.13}}, "dielectric_response": {"method": "Perturbation theory in r²SCAN+rVV10 by our DFT code, on a shifted 2×2×2 mesh, with the ions' part from the harmonic modes at Γ. One soft mode can dominate that part in a cell.", "known_error": "These weren't themselves checked against measurements. In 356 oxide cells both constants were a median 2% above those of a method in VASP, whose static constant erred by about 25% against measured oxides. That one was 1.6 to 1.8 times too high for five of nine films with much La or Zr, and only 0.4 to 0.6 of the four highest measured constants, those of Nb₂O₅, SrTa₂O₆, LaLuO₃ and a bismuth borate.", "electronic_dielectric_constant": 2.82, "static_dielectric_constant": 7.14, "mean_born_charges_e": {"Al": 2.63, "N": -2.15, "O": -1.83, "Si": 3.28, "Y": 3.61}}, "run_times": ["r²SCAN+rVV10 relaxation, perturbation theory with a field and Allen–Feldman sums in our DFT code (104 atoms): 517 s on 16 vCPUs (AMD EPYC)."]}